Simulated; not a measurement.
{"series": "Loss of NHMe from Hf(NHMe)Z3 as a radical, in the gas", "what_changes": "the ligand Z, which stays", "about": "These values are gathered from the members' own records, and the series may have further members that aren't given here. A pair of members is compared in the methods that have both. The methods disagree on it if two put it in opposite orders, each by more than any stated margin, and it's otherwise too close to tell if one is within that margin. Signs are counted likewise. A percentage is null where the mean size is within the margin. Agreement between methods doesn't show that they're right.", "quantities": [{"quantity": "the reaction's enthalpy at 298 K, in kJ/mol", "methods_and_checks": ["Single points, in Gaussian bases, on PBE0-D3(BJ) structures, with shared vibrational and spin–orbit terms. CCSD(T) is in a triple-zeta basis, with MP2's correction to quadruple zeta. A member may never have been made. The check that follows covers only the members that are marked as within it. On 30 measured transition metals' bond enthalpies (nearly all to F, Cl or methyl, and none of them to Zr or Hf), ωB97M-V is off by a mean of 18 kJ/mol (4.8%), and passes the marks that were set beforehand."], "members": [{"member": "HfCl3(NHMe) (Z = Cl)", "ωB97M-V": 419.3, "PBE0-D3(BJ)": 408.8, "r²SCAN-D4": 402.5, "ωB97M(2)": 426.1, "CCSD(T)": 425.9}, {"member": "Hf(NHMe)4 (Z = NHMe, methylamido)", "ωB97M-V": 411.2, "PBE0-D3(BJ)": 389.7, "r²SCAN-D4": 381.4, "ωB97M(2)": 412.8, "CCSD(T)": 410.5}, {"member": "Hf(NHMe)(NMe2)3 (Z = NMe2, dimethylamido)", "ωB97M-V": 415.4, "PBE0-D3(BJ)": 395.1, "r²SCAN-D4": 385.2, "ωB97M(2)": 416.5, "CCSD(T)": 414.0}, {"member": "Hf(NHMe)(OMe)3 (Z = OMe, methoxo)", "ωB97M-V": 396.4, "PBE0-D3(BJ)": 379.5, "r²SCAN-D4": 370.6, "ωB97M(2)": 396.9, "CCSD(T)": 397.9}], "agreement": {"margin": 4.0, "all methods": {"on_each_member's_sign": {"agree": 4, "disagree": 0}, "on_each_pair's_order": {"agree": 4, "disagree": 0, "too_close_to_tell": 2}}, "PBE0-D3(BJ) against ωB97M-V": {"on_each_member's_sign": {"agree": 4, "disagree": 0}, "on_each_pair's_order": {"agree": 5, "disagree": 0, "too_close_to_tell": 1}, "mean_difference": -17.3, "mean_absolute_difference_as_percent_of_the_mean_size": 4.2, "mean_absolute_difference_in_changes_between_members_as_percent_of_their_mean_size": 49.9}, "r²SCAN-D4 against ωB97M-V": {"on_each_member's_sign": {"agree": 4, "disagree": 0}, "on_each_pair's_order": {"agree": 4, "disagree": 0, "too_close_to_tell": 2}, "mean_difference": -25.6, "mean_absolute_difference_as_percent_of_the_mean_size": 6.2, "mean_absolute_difference_in_changes_between_members_as_percent_of_their_mean_size": 60.6}, "ωB97M(2) against ωB97M-V": {"on_each_member's_sign": {"agree": 4, "disagree": 0}, "on_each_pair's_order": {"agree": 4, "disagree": 0, "too_close_to_tell": 2}, "mean_difference": 2.5, "mean_absolute_difference_as_percent_of_the_mean_size": 0.6, "mean_absolute_difference_in_changes_between_members_as_percent_of_their_mean_size": 26.6}, "CCSD(T) against ωB97M-V": {"on_each_member's_sign": {"agree": 4, "disagree": 0}, "on_each_pair's_order": {"agree": 4, "disagree": 0, "too_close_to_tell": 2}, "mean_difference": 1.5, "mean_absolute_difference_as_percent_of_the_mean_size": 0.6, "mean_absolute_difference_in_changes_between_members_as_percent_of_their_mean_size": 35.9}}}, {"quantity": "the length of the bond that breaks, in Å", "methods_and_checks": ["Relaxed in PBE0-D3(BJ), in the DFT code. On 33 measured gas-phase bond lengths, PBE0-D3(BJ) is off by a mean of 0.009 Å (0.5%), and passes the marks that were set beforehand."], "members": [{"member": "HfCl3(NHMe) (Z = Cl)", "PBE0-D3(BJ)": 1.973}, {"member": "Hf(NHMe)4 (Z = NHMe, methylamido)", "PBE0-D3(BJ)": 2.038}, {"member": "Hf(NHMe)(NMe2)3 (Z = NMe2, dimethylamido)", "PBE0-D3(BJ)": 2.036}, {"member": "Hf(NHMe)(OMe)3 (Z = OMe, methoxo)", "PBE0-D3(BJ)": 2.032}]}]}